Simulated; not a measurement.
{"formula": "Sc2MgPd4Zn", "space_group": "R-3m", "property": "relaxed structure and formation energy", "method": {"name": "r²SCAN", "program": "dft", "known_error": "On alloys and other crystals with few anions or none in our tests, it missed measured formation enthalpies by 0.05 eV per atom and volumes by 1.5% on average. Its competing phases and elements may have used any of our builds. Put on one zero, their energies agreed within 0.13 meV per atom in nine of ten, but about one magnetic run in fifty ended in another state."}, "notes": ["A learned potential took the relaxation's first steps, and DFT finished it. No distortion of lower symmetry was looked for, except any that an order of spins or orbitals brings, so the crystal may be unstable against one.", "The hull is built from a list of measured and predicted phases of these elements, in the same method. Most of those were relaxed by a learned potential and then loosely by DFT, which in a few left the potential's cell as it was.", "In our tests the cohesive energies of 22 transition metals missed by 0.4 eV per atom on average, and a compound carries its elements' errors in proportion.", "The states at the Fermi level are averaged over about 0.1 eV.", "A label such as Pd1 counts that element's sites, in the structure's order.", "Our list of phases has no other structure of this formula, so none was compared."], "values": {"formation_energy_eV_per_atom": -0.809, "energy_above_hull_meV_per_atom": 11, "cohesive_energy_eV_per_atom": 4.26, "band_gap_eV": 0.0, "states_at_fermi_level_per_eV_per_atom": 0.57, "unenhanced_sommerfeld_coefficient_mJ_per_K2_per_mol_of_atoms": 1.34, "density_g_per_cm3": 7.71, "volume_Å3_per_atom": 16.29, "magnetic_order": "none", "dimensions_of_bonding": 3, "is_polar": false, "nearest_neighbours_Å": {"Sc–Pd": 2.71, "Pd–Zn": 2.74, "Mg–Pd": 2.77}, "neighbours": {"Sc": "8 Pd at 2.71 to 2.84 Å, 3 Zn at 3.16 Å and 3 Mg at 3.22 Å", "Mg": "8 Pd at 2.77 Å and 6 Sc at 3.22 Å", "Pd1": "4 Sc (1 at 2.71 and 3 at 2.75 Å), 3 Zn at 2.76 Å, 1 Mg at 2.77 Å and 6 Pd (3 at 3.18 and 3 at 3.19 Å)", "Pd2": "1 Zn at 2.74 Å, 3 Mg at 2.77 Å, 4 Sc (3 at 2.78 and 1 at 2.84 Å) and 6 Pd (3 at 3.18 and 3 at 3.22 Å)", "Zn": "8 Pd (2 at 2.74 and 6 at 2.76 Å) and 6 Sc at 3.16 Å"}, "lowest_mixture_of_other_formulas": [{"formula": "ScMgPd2", "space_group": "Fm-3m", "share_of_atoms": 0.5, "formation_energy_eV_per_atom": -0.831, "structure_is_from": "the Materials Project"}, {"formula": "ScPd2Zn", "space_group": "I4/mmm", "share_of_atoms": 0.5, "formation_energy_eV_per_atom": -0.81, "structure_is_from": "OQMD"}], "energy_above_that_mixture_meV_per_atom": 11}, "structure": {"cell": {"a": 4.517, "c": 22.133}, "sites": [["Sc", "6c", 0, 0, 0.2476], ["Mg", "3a", 0, 0, 0], ["Pd", "6c", 0, 0, 0.1253], ["Pd", "6c", 0, 0, 0.3761], ["Zn", "3b", 0, 0, 0.5]], "relaxed_in": "r²SCAN", "before_relaxation": {"source": "a calculated one from the Alexandria database", "space_group": "R-3m", "cell": {"a": 4.545, "c": 22.383}, "sites": [["Sc", "6c", 0, 0, 0.2476], ["Mg", "3a", 0, 0, 0], ["Pd", "6c", 0, 0, 0.1253], ["Pd", "6c", 0, 0, 0.3753], ["Zn", "3b", 0, 0, 0.5]]}}, "notes_on_the_results": {"notes": ["The formation energy is relative to hcp Sc (ferromagnetic in r²SCAN, unlike the real metal; the moments lower that metal by about 40 meV per Sc atom), hcp Mg, fcc Pd (ferromagnetic in r²SCAN, unlike the real metal; the moments lower that metal by about 10 meV per Pd atom) and hcp Zn.", "No lower state came from starting with parallel or opposed spins."]}, "run_times": {"relaxation_and_ground_state": ["The learned potential PET-MAD, first guess at the structure, which DFT may not use (8 atoms): 14 s on 4 vCPUs (Intel Xeon).", "r²SCAN single point, 9 runs: from 7 s (8 atoms, 256 k-points, spin-polarised, light settings) to 25 s (16 atoms, 128 k-points, spin-polarised, light settings) on 4 vCPUs (AMD EPYC), summing to 2.2 min.", "r²SCAN single point, 2 runs (16 atoms, 128 k-points, spin-polarised, light settings): 14 to 16 s each on 16 vCPUs.", "r²SCAN relaxation (8 atoms, 256 k-points, 4 steps): 13 s on 4 vCPUs (AMD EPYC).", "r²SCAN single point with band energies (8 atoms, 392 k-points, bands at 180 k-points): 10 s on 16 vCPUs (AMD EPYC).", "Together these used 21 vCPU-minutes."]}}